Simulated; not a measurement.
{"formula": "Hf2CrGe2", "space_group": "P4/mbm", "property": "altermagnetism and spin splitting", "method": {"name": "r²SCAN", "program": "dft", "known_error": "Its classing of a given order agreed with a second analysis for all 137 antiferromagnets in our tests, so it is as sure as the calculated order and structure."}, "notes": ["The values leave out spin–orbit coupling.", "The remaining notes are on the crystal's structure and ground state.", "r²SCAN puts the magnetic metals Cr, Fe and Co too low in energy beside many of their compounds, so one that has been made can seem unstable, most of all where that element is among its competing phases.", "r²SCAN can give a metal moments that are too large, or that the real one lacks, and can choose the wrong order."], "caution": "The crystal's structure or ground state is in some doubt; see the notes after the results.", "structure": {"cell": {"a": 6.637, "c": 3.943}, "sites": [["Hf", "4g", 0.171, 0.671, 0], ["Cr", "2b", 0, 0, 0.5], ["Ge", "4h", 0.3638, 0.8638, 0.5]], "relaxed_in": "r²SCAN", "starting_structure": "a calculated one from the Alexandria database"}, "values": {"is_altermagnet": false, "largest_spin_moment_within_a_sphere_μB": 2.78, "best_other_order_less_best_altermagnet_meV_per_magnetic_atom": -71}, "ground_state": {"method": "r²SCAN", "program": "dft", "energy_above_hull_meV_per_atom": 77, "magnetic_order": "antiferromagnetic"}, "notes_on_the_results": {"notes": ["In the calculated order, spins are parallel out to 3.94 Å, and opposed in half of the Cr–Cr pairs at 4.69 Å and in half at 6.13 Å. The real crystal's pattern can be another.", "It isn't an altermagnet, since a translation takes one spin's atoms to the other's, which makes the two spins' bands the same at every k-point. Of the orders that were searched, the best altermagnet lies 71 meV per Cr higher. That compares the best order of each sort on the structure and k-points of the search's rougher runs, and so leaves out what each gains by relaxing.", "The remaining notes are on the crystal's structure and ground state.", "In its magnetic order, a distortion strains the crystal by up to 0.5%, which is averaged out in the structure that is given."]}}